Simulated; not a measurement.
{"series": "Adatoms on two layers of pseudomorphic Pt on Ru(0001)", "what_changes": "the adatom", "about": "These values are gathered from the members' own records, and the series may have further members that aren't given here. A pair of members is compared in the methods that have both. The methods disagree on it if two put it in opposite orders, each by more than any stated margin, and it's otherwise too close to tell if one is within that margin. Signs are counted likewise. A percentage is null where the mean size is within the margin. Agreement between methods doesn't show that they're right.", "quantities": [{"quantity": "barrier for hopping, in the easiest direction, in eV", "methods_and_checks": ["Plane-wave PAW in the DFT code. Sites and paths were searched on a learned potential that was corrected to each member's first method, and were converged in every semilocal one, while any hybrid's values are single points. A barrier for hopping is the highest saddle on the lowest route that was found from the adatom's lowest site to a copy of it, less that site's energy. On flat faces, mostly of metals, r²SCAN+rVV10's barriers have a median error of 26% against 87 measurements, which misses our mark of 20%. No strained, capped, alloyed or partly covered metal was among them."], "members": [{"member": "Co", "note": "Its own record lists a doubt, and the adatom is only metastable on the surface.", "r²SCAN+rVV10": 0.16, "PBEsol": 0.221, "RPBE": 0.17}, {"member": "Cu", "r²SCAN+rVV10": 0.164, "PBEsol": 0.162, "RPBE": 0.136}, {"member": "Mo", "note": "Its own record lists a doubt, and the adatom is only metastable on the surface.", "r²SCAN+rVV10": 0.159, "PBEsol": 0.164, "RPBE": 0.135}, {"member": "Ru", "note": "Its own record lists a doubt, and the adatom is only metastable on the surface.", "r²SCAN+rVV10": 0.172, "PBEsol": 0.186, "RPBE": 0.164}, {"member": "W", "note": "Its own record lists a doubt, and the adatom is only metastable on the surface.", "r²SCAN+rVV10": 0.159, "PBEsol": 0.156, "RPBE": 0.138}, {"member": "Pt", "r²SCAN+rVV10": 0.269, "PBEsol": 0.256, "RPBE": 0.227}], "agreement": {"margin": 0.02, "all methods": {"on_each_member's_sign": {"agree": 6, "disagree": 0}, "on_each_pair's_order": {"agree": 5, "disagree": 0, "too_close_to_tell": 10}}, "PBEsol against r²SCAN+rVV10": {"on_each_member's_sign": {"agree": 6, "disagree": 0}, "on_each_pair's_order": {"agree": 5, "disagree": 0, "too_close_to_tell": 10}, "mean_difference": 0.0103, "mean_absolute_difference_as_percent_of_the_mean_size": 9.0, "mean_absolute_difference_in_changes_between_members_as_percent_of_their_mean_size": 72.2}, "RPBE against r²SCAN+rVV10": {"on_each_member's_sign": {"agree": 6, "disagree": 0}, "on_each_pair's_order": {"agree": 5, "disagree": 0, "too_close_to_tell": 10}, "mean_difference": -0.0188, "mean_absolute_difference_as_percent_of_the_mean_size": 12.3, "mean_absolute_difference_in_changes_between_members_as_percent_of_their_mean_size": 54.5}}}, {"quantity": "adsorption energy, in eV", "methods_and_checks": ["Plane-wave PAW in the DFT code. Sites and paths were searched on a learned potential that was corrected to each member's first method, and were converged in every semilocal one, while any hybrid's values are single points. An adsorption energy is from the clean slab and the free atom, and is negative where the atom binds. Against 26 measured adsorption energies of metal atoms, nearly all on metals, r²SCAN+rVV10's median error is 26% (0.53 eV; always guessing the measured median gives 15%), and it binds too strongly in 21. That misses our mark of 10%."], "members": [{"member": "Co", "note": "Its own record lists a doubt, and the adatom is only metastable on the surface.", "r²SCAN+rVV10": -4.069, "PBEsol": -4.365, "RPBE": -3.303}, {"member": "Cu", "r²SCAN+rVV10": -3.615, "PBEsol": -3.495, "RPBE": -2.679}, {"member": "Mo", "note": "Its own record lists a doubt, and the adatom is only metastable on the surface.", "r²SCAN+rVV10": -4.128, "PBEsol": -4.937, "RPBE": -3.742}, {"member": "Ru", "note": "Its own record lists a doubt, and the adatom is only metastable on the surface.", "r²SCAN+rVV10": -4.547, "PBEsol": -5.022, "RPBE": -3.796}, {"member": "W", "note": "Its own record lists a doubt, and the adatom is only metastable on the surface.", "r²SCAN+rVV10": -5.674, "PBEsol": -6.46, "RPBE": -5.239}, {"member": "Pt", "r²SCAN+rVV10": -4.625, "PBEsol": -4.812, "RPBE": -3.665}], "agreement": {"margin": 0.02, "all methods": {"on_each_member's_sign": {"agree": 6, "disagree": 0}, "on_each_pair's_order": {"agree": 13, "disagree": 2}}, "PBEsol against r²SCAN+rVV10": {"on_each_member's_sign": {"agree": 6, "disagree": 0}, "on_each_pair's_order": {"agree": 13, "disagree": 2}, "mean_difference": -0.406, "mean_absolute_difference_as_percent_of_the_mean_size": 10.0, "mean_absolute_difference_in_changes_between_members_as_percent_of_their_mean_size": 53.5}, "RPBE against r²SCAN+rVV10": {"on_each_member's_sign": {"agree": 6, "disagree": 0}, "on_each_pair's_order": {"agree": 13, "disagree": 2}, "mean_difference": 0.706, "mean_absolute_difference_as_percent_of_the_mean_size": 15.9, "mean_absolute_difference_in_changes_between_members_as_percent_of_their_mean_size": 35.4}}}]}